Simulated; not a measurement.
{"title": "A matched pair for the selective deposition of HfO₂: HfCl₄, with SiMe₃(NMe₂) as the inhibitor, on NH-covered TiN and on SiO₂", "precursor": "HfCl₄ [hafnium tetrachloride]", "inhibitor": "SiMe₃(NMe₂) [(dimethylamino)trimethylsilane]", "co-reactant": "H₂O [water]", "series": ["Selective deposition: HfCl₄ [hafnium tetrachloride], after SiMe₃(NMe₂) [(dimethylamino)trimethylsilane], on two surfaces. The first is each member in turn, and the second is amorphous SiO₂ with 4.1 OH per nm²"], "method": "Plane-wave PAW DFT, on periodic slabs. Learned potentials quenched any glass and proposed the poses and paths, and r²SCAN+rVV10 refined the lowest, so it gives the structures, bond lengths and charges. The other functionals' energies are single points on those structures, with hybrids only where the slab has a gap. A lower pose or path may exist, and only a few sorts of first reaction were searched. On a layer those were up to three sorts at what is left of the surface, and one attack on the inhibitor.", "known_errors": "Such calculations failed our test of whether they predict a measured selectivity. A kinetic rule, which we fixed beforehand, turned their energies into a call of growth on one surface, on the other, or with no selectivity. It was right for 22 of 50 published cases (44%), where always saying “no selectivity” is right for 25. Of the 25 selective cases it got 6 and had 3 backwards, and it called 9 of the other 25 selective. Where all the functionals agreed it was right for 19 of 38. On 24 further cases it got 11, as does that same guess. This tests the slabs, the energies and that rule together, and says nothing of any one energy's accuracy. The simpler comparisons of rates that are given here weren't tested themselves, and neither they nor the methods' agreement should be read as a forecast of whether or where a film grows. Each surface is one small, ideal patch, which is taken to stay as it is. A rate is that of the most reactive site that was found, however scarce, so a face with few such sites can seem as reactive as one with many. Steps, grain boundaries, dirt, later reactions, the precursor's decomposition in the gas and the growth of nuclei are left out, so a ratio of first steps' rates isn't a film's selectivity. This method's transition states missed our check against measurements: r²SCAN+rVV10 put 18 of 19, mostly of small molecules on silicon and metals, lower against the gas than experiments do, and was off by 0.38 eV on average (76% of their mean size, or 3.7 decades in a rate at 250 °C), and rev-vdW-DF2 by 0.30 eV (59%). A second check judged r²SCAN+rVV10's mean errors by pass marks that we fixed beforehand. Its measurements are mostly of small molecules, and its desorptions mostly of weakly bound ones, near 200 K. The 55 free-energy barriers to desorption from metals were 22% off, mostly too high, which passes, but is no better than guessing one value for all (rev-vdW-DF2 was 30% off, mostly too low, and misses). Without Au and Ag r²SCAN+rVV10's error is 32%, which would miss. The 31 on bare oxides and graphite were 18% off, which passes (rev-vdW-DF2 was 29% off, and misses). The 20 prefactors of desorption were 1.5 decades off, mostly too high, which only just passes, but is no better than guessing one value for all. The 16 free-energy barriers to a first reaction on metals were 26% off, mostly too low, which misses (rev-vdW-DF2 was 26% off, mostly too low, and misses). The 14 free-energy barriers to a layer's decomposition on metals were 51% off, mostly too high, which misses, and is no better than guessing one value for all (rev-vdW-DF2 was 50% off, and misses). The worst was four times too high, in a perfect layer that left its fragments no free site, and 3 more layers gave no value. The 10 chances that a precursor reacts at a collision were 4.2 decades off, too high in 8, which misses, and is no better than guessing one value for all (rev-vdW-DF2 was 4.0 decades off, too high in 8, and misses). About half of those references are our estimates from the dose that saturates a face, whereas the calculation is for its best site. The 12 chances that H₂ or CH₄ reacts at a collision with a metal were 1.6 decades off, too high in 12, which passes (rev-vdW-DF2 was 1.0 decades off, too high in 10, and passes). The 43 full layers' densities were 27% off, which misses. On metals the outcome was right for 42 of 43 molecules that react on heating, and 18 of 27 that leave whole, which misses. Another 5 of its slowest cases hadn't ended. No rate was checked for a precursor of Mo, Ru or Hf, on a native oxide, or for any precursor on a layer. The SiO₂ slab isn't in its lowest form. The values here count from the slab as it was prepared, unless they say otherwise.", "definitions": "Energies are electronic ones, in eV, with no zero-point term. A binding energy, a top and a reaction energy count from the surface and the molecule apart, and are negative where they lie lower. A reaction's top is its highest saddle, or what stands in for one, and its products may lie higher still. Its barrier is that top above the whole molecule's bound state, as it's given. No barrier was searched between that state and the gas or a path's start, so the desorption barrier is taken as the binding's size. A reaction's values are those of the site where its path was followed, and its product may lie lower at another. A table of the fastest reaction's rates takes each method's own fastest at each temperature. But on a layer each reaction's way in from the gas was followed too, and gives the top where it's the harder step. A layer's loss counts from the intact layer, with any co-reactant apart. It's that of one of the better-held molecules, so a weaker one may go sooner, and the last ones later. A method that has no value for it is given r²SCAN+rVV10's in the fates. Those and the uptakes are a freshly dosed layer's, before any co-reactant. A star marks what is bound to the surface, and ·H a molecule or ligand that has taken up a hydrogen.", "rates": {"about": "Rates are by transition-state theory, from each named method's energies on r²SCAN+rVV10's structures, with a value for each temperature. The spread is the range of the methods' logarithms. rev-vdW-DF2 and optB88-vdW are close kin, so their agreement shows little. Gases are ideal, with their translation, rigid rotation, symmetry number and spin. Calculated vibrations are r²SCAN+rVV10's harmonic ones, of the whole molecule and of the surface's light atoms that it engages. A small imaginary one counts as real, and any under 50 cm⁻¹ is raised to that. Vibrations from the clean face are r²SCAN+rVV10's harmonic ones for the same sort of state without the inhibitor, so they leave out any entropy that crowding takes. Estimated vibrations come from a rule of ours, which turns a gas's rigid motions into soft vibrations and is fitted to calculated ones, so their prefactors are only typical ones. On 919 calculated states, most of them outside that fit, it misses the free energy's thermal part by 12% on average (about 13-fold in a rate at 280 °C), and by far more with bulky ligands, so it's shifted to match a like calculated state where there is one. Every site is taken to cover 0.2 nm², to match the calculated one, to ignore its neighbours and to trap each molecule that strikes it while it's empty. Desorption follows from that by detailed balance. “At once” marks a constant over kT/h, about 10¹³ s⁻¹, where this theory fails and no spread is given. A reaction's rate is how fast an unreacted site is converted for good, if that were its only reaction. A product can fall back until its by-product leaves, or until a further step uses it up, which is assumed to take a second. Only the time that a site spends unreacted is counted, so a rate can exceed that step's. A layer's group that leaves as a molecule counts as lost only once it's in the gas. The rate includes the wait for a molecule, so it can't exceed the collisions, and methods that all reach that limit may still differ on the barrier. Tunnelling, other conformers and a weakly bound molecule's free gliding are left out, so the spread isn't the whole error. These are single steps on an ideal face, and not rates of growth.", "celsius": [150, 250, 350], "pressures_Pa": {"precursor": 10, "inhibitor": 100, "co-reactant": 100}}, "surfaces": {"NH-covered TiN": {"is": "TiN(111), with a full layer of NH in the places of the next N", "note": "The full, ordered layer is an idealised ending.", "work_function_eV": {"r²SCAN+rVV10": 2.49}}, "SiO₂": {"is": "amorphous SiO₂ with 4.1 OH per nm²", "note": "This is one patch of 1.5 nm² of one glass, whose sites differ from each other and from other patches'. It has strained small rings, and hollows about 5 Å deep.", "slab's_band_edges_from_the_vacuum_eV": {"r²SCAN+rVV10": {"highest_filled": -8.15, "lowest_empty": -1.93}, "HSE06-D3(BJ)": {"highest_filled": -9.09, "lowest_empty": -1.75}}}}, "precursor_on_the_clean_surfaces": {"NH-covered TiN": {"cell": "0.93 nm², 120 atoms before the gas, 3×3 k-points and 540 eV", "whole_molecule": {"held_by": "2 bonds between its Hf and the face's N and 8 hydrogen bonds between its Cl and the face's H", "shortest_distances_Å": {"its Hf to the face's N": 2.28, "its Cl to the face's H": 2.26}, "its_most_stretched_bond": "Hf–Cl, by 8%", "bader_charge_of_the_bound_molecule_e": -0.19, "binding_energy_eV": {"r²SCAN+rVV10": -1.57, "rev-vdW-DF2": -1.31, "optB88-vdW": -1.43, "spread": "0.26 eV (17%)"}, "vibrations": "calculated", "desorption": {"log10_prefactor_per_second_at_250_C": 17.7, "log10_rate_constant_per_second": {"r²SCAN+rVV10": [0.2, 3.6, 5.9], "rev-vdW-DF2": [3.3, 6.1, 8.0], "optB88-vdW": [1.9, 5.0, 7.0], "spread": [3.1, 2.5, 2.1]}}}, "fastest_reaction_by_r²SCAN+rVV10_at_250_C": {"equation": "N–H* + HfCl₄ → N–HfCl₃* + HCl", "sort": "exchange of its Cl with the face's N–H", "lengths_at_its_top_Å": {"N–H, parting": 1.45, "H–Cl, forming": 1.49, "Hf–N, forming": 2.2}, "barrier_eV": {"r²SCAN+rVV10": 0.43, "rev-vdW-DF2": 0.37, "optB88-vdW": 0.41, "spread": "0.06 eV (14%)"}, "top_eV": {"r²SCAN+rVV10": -1.14, "rev-vdW-DF2": -0.95, "optB88-vdW": -1.02, "spread": "0.19 eV (17%)"}, "reaction_energy_with_the_by_product_in_the_gas_eV": {"r²SCAN+rVV10": -1.2, "rev-vdW-DF2": -1.04, "optB88-vdW": -1.11, "spread": "0.16 eV (13%)"}, "desorption_barrier_of_the_by_product_eV": {"r²SCAN+rVV10": 0.44, "rev-vdW-DF2": 0.4, "optB88-vdW": 0.46, "spread": "0.06 eV (14%)"}, "vibrations": "calculated", "log10_prefactor_per_second_at_250_C": 12.9}, "log10_rate_of_the_fastest_reaction_per_site_per_second": {"r²SCAN+rVV10": [4.2, 4.1, 4.1], "rev-vdW-DF2": [4.2, 4.1, 4.1], "optB88-vdW": [4.2, 4.1, 4.1], "spread": [0.0, 0.0, 0.0]}}, "SiO₂": {"cell": "1.45 nm², 101 atoms before the gas, 1×1 k-points and 540 eV", "whole_molecule": {"held_by": "2 bonds between its Hf and the face's O and 2 hydrogen bonds between its Cl and the face's H", "shortest_distances_Å": {"its Hf to the face's O": 2.32, "its Cl to the face's H": 2.36}, "its_most_stretched_bond": "Hf–Cl, by 6%", "bader_charge_of_the_bound_molecule_e": -0.04, "binding_energy_eV": {"r²SCAN+rVV10": -1.32, "rev-vdW-DF2": -1.03, "optB88-vdW": -1.28, "HSE06-D3(BJ)": -1.36, "ωB97M-V": -1.44, "spread": "0.41 eV (31%)"}, "vibrations": "calculated", "desorption": {"log10_prefactor_per_second_at_250_C": 17.4, "log10_rate_constant_per_second": {"r²SCAN+rVV10": [3.0, 5.7, 7.6], "rev-vdW-DF2": [6.4, 8.5, 9.9], "optB88-vdW": [3.5, 6.2, 8.0], "HSE06-D3(BJ)": [2.5, 5.4, 7.3], "ωB97M-V": [1.6, 4.6, 6.7], "spread": [4.8, 3.9, 3.2]}}}, "fastest_reaction_by_r²SCAN+rVV10_at_250_C": {"equation": "O–H* + HfCl₄ → O–HfCl₃* + HCl", "sort": "exchange of its Cl with the face's O–H", "lengths_at_its_top_Å": {"O–H, parting": 1.39, "H–Cl, forming": 1.43, "Hf–O, forming": 2.1}, "barrier_eV": {"r²SCAN+rVV10": 0.59, "rev-vdW-DF2": 0.57, "optB88-vdW": 0.59, "HSE06-D3(BJ)": 0.63, "ωB97M-V": 0.72, "spread": "0.15 eV (25%)"}, "top_eV": {"r²SCAN+rVV10": -0.73, "rev-vdW-DF2": -0.47, "optB88-vdW": -0.69, "HSE06-D3(BJ)": -0.73, "ωB97M-V": -0.72, "spread": "0.26 eV (36%)"}, "reaction_energy_with_the_by_product_in_the_gas_eV": {"r²SCAN+rVV10": -0.56, "rev-vdW-DF2": -0.43, "optB88-vdW": -0.59, "HSE06-D3(BJ)": -0.66, "ωB97M-V": -0.67, "spread": "0.24 eV (43%)"}, "desorption_barrier_of_the_by_product_eV": {"r²SCAN+rVV10": 0.5, "rev-vdW-DF2": 0.4, "optB88-vdW": 0.49, "HSE06-D3(BJ)": 0.43, "ωB97M-V": 0.49, "spread": "0.10 eV (20%)"}, "vibrations": "calculated", "log10_prefactor_per_second_at_250_C": 12.5}, "log10_rate_of_the_fastest_reaction_per_site_per_second": {"r²SCAN+rVV10": [4.2, 4.1, 4.0], "rev-vdW-DF2": [4.1, 3.7, 3.1], "optB88-vdW": [4.2, 4.1, 4.0], "HSE06-D3(BJ)": [4.2, 4.1, 4.0], "ωB97M-V": [4.1, 4.1, 4.0], "spread": [0.1, 0.4, 0.9]}}}, "inhibitor_on_the_clean_surfaces": {"NH-covered TiN": {"cell": "0.93 nm², 120 atoms before the gas, 3×3 k-points and 540 eV", "whole_molecule": {"held_by": "1 hydrogen bond between its N and the face's H", "shortest_distances_Å": {"its N to the face's H": 2.19}, "bader_charge_of_the_bound_molecule_e": 0.01, "binding_energy_eV": {"r²SCAN+rVV10": -0.66, "rev-vdW-DF2": -0.58, "optB88-vdW": -0.78, "spread": "0.20 eV (30%)"}, "vibrations": "calculated", "desorption": {"log10_prefactor_per_second_at_250_C": 17.6, "log10_rate_constant_per_second": {"r²SCAN+rVV10": [11.0, 12.3, 13.1], "rev-vdW-DF2": [11.9, 13.0, "at once"], "optB88-vdW": [9.6, 11.1, 12.1], "spread": [2.3, 1.9, null]}}}, "fastest_reaction_by_r²SCAN+rVV10_at_250_C": {"equation": "N–H* + SiMe₃(NMe₂) → N–SiMe₃* + HNMe₂", "sort": "exchange of its NMe₂ with the face's N–H", "lengths_at_its_top_Å": {"N–H, parting": 2.29, "H–N, forming": 1.04, "Si–N, forming": 2.26}, "barrier_eV": {"r²SCAN+rVV10": 2.52, "rev-vdW-DF2": 2.47, "optB88-vdW": 2.52, "spread": "0.05 eV (2%)"}, "top_eV": {"r²SCAN+rVV10": 1.86, "rev-vdW-DF2": 1.89, "optB88-vdW": 1.74, "spread": "0.15 eV (8%)"}, "reaction_energy_with_the_by_product_in_the_gas_eV": {"r²SCAN+rVV10": -0.36, "rev-vdW-DF2": -0.27, "optB88-vdW": -0.37, "spread": "0.10 eV (28%)"}, "desorption_barrier_of_the_by_product_eV": {"r²SCAN+rVV10": 0.47, "rev-vdW-DF2": 0.42, "optB88-vdW": 0.54, "spread": "0.12 eV (26%)"}, "vibrations": "calculated", "log10_prefactor_per_second_at_250_C": 9.2}, "log10_rate_of_the_fastest_reaction_per_site_per_second": {"r²SCAN+rVV10": [-27.4, -22.8, -19.7], "rev-vdW-DF2": [-27.8, -23.1, -19.9], "optB88-vdW": [-26.0, -21.7, -18.7], "spread": [1.8, 1.4, 1.2]}}, "SiO₂": {"cell": "1.45 nm², 101 atoms before the gas, 1×1 k-points and 540 eV", "whole_molecule": {"held_by": "1 hydrogen bond between its N and the face's H", "shortest_distances_Å": {"its N to the face's H": 1.61}, "its_most_stretched_bond": "Si–N, by 3%", "bader_charge_of_the_bound_molecule_e": 0.12, "binding_energy_eV": {"r²SCAN+rVV10": -1.08, "rev-vdW-DF2": -1.06, "optB88-vdW": -1.3, "HSE06-D3(BJ)": -1.18, "ωB97M-V": -1.06, "spread": "0.24 eV (22%)"}, "vibrations": "calculated", "desorption": {"log10_prefactor_per_second_at_250_C": 18.4, "log10_rate_constant_per_second": {"r²SCAN+rVV10": [6.5, 8.8, 10.3], "rev-vdW-DF2": [9.0, 10.5], "optB88-vdW": [4.0, 6.7, 8.6], "HSE06-D3(BJ)": [5.4, 9.6], "ωB97M-V": [6.9, 9.1, 10.6]}}}, "fastest_reaction_by_r²SCAN+rVV10_at_250_C": {"equation": "O–H* + SiMe₃(NMe₂) → O–SiMe₃* + HNMe₂", "doubts": ["Some of these results are doubtful; see the notes after them."], "sort": "exchange of its NMe₂ with the face's O–H", "lengths_at_its_top_Å": {"O–H, parting": 2.16, "H–N, forming": 1.02, "Si–O, forming": 1.93}, "barrier_eV": {"r²SCAN+rVV10": 0.45, "rev-vdW-DF2": 0.48, "optB88-vdW": 0.43, "HSE06-D3(BJ)": 0.54, "ωB97M-V": 0.38, "spread": "0.16 eV (36%)"}, "top_eV": {"r²SCAN+rVV10": -0.64, "rev-vdW-DF2": -0.59, "optB88-vdW": -0.87, "HSE06-D3(BJ)": -0.64, "ωB97M-V": -0.68, "spread": "0.28 eV (44%)"}, "reaction_energy_with_the_by_product_in_the_gas_eV": {"r²SCAN+rVV10": -0.99, "rev-vdW-DF2": -0.92, "optB88-vdW": -1.02, "HSE06-D3(BJ)": -1.01, "ωB97M-V": -1.0, "spread": "0.10 eV (10%)"}, "desorption_barrier_of_the_by_product_eV": {"r²SCAN+rVV10": 0.51, "rev-vdW-DF2": 0.47, "optB88-vdW": 0.66, "HSE06-D3(BJ)": 0.54, "ωB97M-V": 0.54, "spread": "0.19 eV (37%)"}, "vibrations": "calculated", "log10_prefactor_per_second_at_250_C": 12.1, "notes_on_the_results": {"doubts": ["An approximate top stands in for its transition state, so its rate is rough.", "Its top is a saddle that a separate search of ours found, and wasn't converged again here."]}}, "log10_rate_of_the_fastest_reaction_per_site_per_second": {"r²SCAN+rVV10": [4.4, 3.3, 2.6], "rev-vdW-DF2": [3.8, 2.8, 2.2], "optB88-vdW": [5.2, 5.1, 4.4], "HSE06-D3(BJ)": [4.1, 3.3, 2.6], "ωB97M-V": [4.8, 3.7, 2.9], "spread": [1.4, 2.3, 2.2]}}}, "inhibitor_layers": {"NH-covered TiN": {"no_layer": "No layer was built, since by r²SCAN+rVV10 the whole molecule leaves within a second even at 100 °C, and no reaction that was found would leave a lasting product within an hour at 1 kPa and up to 400 °C."}, "SiO₂": {"form": "a layer of SiC₃H₉ from SiMe₃(NMe₂), held by Si–O bonds, in place of some of the face's H (SiMe₃(NMe₂) + H* → SiC₃H₉* + C₂H₇N)", "molecules_in_the_cell": 4, "molecules_per_nm2": 2.8, "height_Å": 3.1, "bonds_to_the_face": {"Si–O": {"for_each_molecule": 1.0, "mean_Å": 1.67}}, "share_of_the_face_hidden_from_above": 0.79, "widest_opening_from_above_Å": 3.2, "widest_opening_with_one_missing_Å": 5.1, "face's_protons_left_in_the_cell": {"O–H": 2}, "energy_of_adding_the_first_eV": {"r²SCAN+rVV10": -1.06, "rev-vdW-DF2": -0.97, "optB88-vdW": -1.11, "HSE06-D3(BJ)": -1.12, "ωB97M-V": -1.06, "spread": "0.15 eV (14%)"}, "loss_by_heat": {"equation": "C₃H₉OSi* + H* → C₃H₁₀OSi", "doubts": ["Some of these results are doubtful; see the notes after them."], "top_eV": {"r²SCAN+rVV10": 1.49, "rev-vdW-DF2": 1.39, "optB88-vdW": 1.46, "HSE06-D3(BJ)": 1.59, "ωB97M-V": 1.52, "spread": "0.20 eV (13%)"}, "reaction_energy_with_the_by_product_in_the_gas_eV": {"r²SCAN+rVV10": 2.16, "rev-vdW-DF2": 1.95, "optB88-vdW": 2.21, "HSE06-D3(BJ)": 2.31, "ωB97M-V": 2.17, "spread": "0.36 eV (17%)"}, "vibrations": "calculated and estimated", "log10_rate_per_molecule_per_second": {"r²SCAN+rVV10": [-5.6, -1.4, 1.1], "rev-vdW-DF2": [-3.7, -0.4, 1.9], "optB88-vdW": [-6.0, -1.5, 1.2], "HSE06-D3(BJ)": [-7.2, -2.5, 0.2], "ωB97M-V": [-5.7, -1.7, 0.8], "spread": [3.5, 2.1, 1.7]}, "notes_on_the_results": {"doubts": ["Its top has no imaginary vibration among the atoms that were moved, so it's very flat, or needs more of the face to move.", "A path with a saddle 0.28 eV lower was passed over, for its poorer product or its other stages.", "The step C₃H₉OSi* + H* → C₃H₁₀OSi uses up a cell's 2 remaining acidic H, so by itself it can take at most 2 of its 4 molecules, and only thins the layer.", "The layer is crowded, in that its weakest molecule gains 0.4 eV less than a lone one in r²SCAN+rVV10. Any one molecule's loss can relieve that, so a fast loss may only thin the layer."]}}, "loss_by_H₂O": {"equation": "C₃H₉Si* + H₂O → C₃H₁₀OSi + H*", "doubts": ["Some of these results are doubtful; see the notes after them."], "top_eV": {"rev-vdW-DF2": 1.15, "ωB97M-V": 1.22}, "reaction_energy_with_the_by_product_in_the_gas_eV": {"rev-vdW-DF2": 0.29, "optB88-vdW": 0.51, "HSE06-D3(BJ)": 0.46, "ωB97M-V": 0.45}, "vibrations": "calculated", "log10_rate_per_molecule_per_second": {"rev-vdW-DF2": [-12.5, -9.8], "HSE06-D3(BJ)": [-14.0, -11.0, -9.0], "ωB97M-V": [-13.4, -10.5, -8.6]}, "notes_on_the_results": {"doubts": ["The layer is crowded, in that its weakest molecule gains 0.4 eV less than a lone one in r²SCAN+rVV10. Any one molecule's loss can relieve that, so a fast loss may only thin the layer."]}}}}, "precursor_on_a_full_layer": {"SiO₂": {"note": "These take the layer as given, though r²SCAN+rVV10 doesn't show it to stay at 350 °C.", "cell": "1.45 nm², with 149 atoms in the slab and its layer, 1×1 k-points and a cutoff of 540 eV", "whole_molecule": {"held_by": "no bond or hydrogen bond, going by distances", "shortest_distances_Å": {"its Hf to an inhibitor's C": 2.93}, "height_of_its_Hf_above_the_undisturbed_layer's_highest_heavy_atom_Å": 0.3, "bader_charge_of_the_bound_molecule_e": -0.02, "binding_energy_eV": {"r²SCAN+rVV10": -0.53, "rev-vdW-DF2": -0.39, "optB88-vdW": -0.66, "HSE06-D3(BJ)": -0.67, "ωB97M-V": -0.62, "spread": "0.28 eV (53%)"}, "vibrations": "estimated", "desorption": {"log10_prefactor_per_second_at_250_C": 16.5, "log10_rate_constant_per_second": {"r²SCAN+rVV10": [11.5, 12.5, 13.1], "rev-vdW-DF2": ["at once", "at once", "at once"], "optB88-vdW": [10.0, 11.3, 12.1], "HSE06-D3(BJ)": [9.8, 11.1], "ωB97M-V": [10.4, 11.6, 12.4]}}}, "fastest_reaction_by_r²SCAN+rVV10_at_250_C": {"equation": "O–H* + HfCl₄ → O–HfCl₃* + HCl", "doubts": ["Some of these results are doubtful; see the notes after them."], "sort": "exchange of its Cl with the face's O–H", "lengths_at_its_top_Å": {"O–H, parting": 1.55, "H–Cl, forming": 1.36, "Hf–O, forming": 2.05}, "vibrations": "calculated and from the clean face and estimated", "log10_prefactor_per_second_at_250_C": 11.6, "notes_on_the_results": {"doubts": ["Its product is a lower form that another search met, perhaps at another place, and no path to that form was searched."]}}, "other_reactions": [{"equation": "O–[C₃H₉Si]* + HfCl₄ → O–HfCl₃* + [C₃H₉Si]Cl, where the inhibitor's group is in square brackets", "doubts": ["Some of these results are doubtful; see the notes after them."], "notes_on_the_results": {"doubts": ["Its saddle wasn't followed down to the reactants and the products.", "Its product is a lower form that another search met, perhaps at another place, and no path to that form was searched."]}}]}}, "precursor_on_a_layer_with_one_molecule_missing": {"SiO₂": {"note": "These take the layer as given, though r²SCAN+rVV10 doesn't show it to stay at 350 °C.", "cell": "1.45 nm², with 137 atoms in the slab and its layer, 1×1 k-points and a cutoff of 540 eV", "whole_molecule": {"held_by": "bonding of its Hf to the face's O", "shortest_distances_Å": {"its Hf to the face's O": 2.35}, "height_of_its_Hf_above_the_undisturbed_layer's_highest_heavy_atom_Å": -0.4, "bader_charge_of_the_bound_molecule_e": -0.06, "binding_energy_eV": {"r²SCAN+rVV10": -0.91, "rev-vdW-DF2": -0.67, "optB88-vdW": -0.95, "HSE06-D3(BJ)": -0.96, "ωB97M-V": -1.04, "spread": "0.37 eV (41%)"}, "vibrations": "estimated", "desorption": {"log10_prefactor_per_second_at_250_C": 17.4, "log10_rate_constant_per_second": {"r²SCAN+rVV10": [6.4, 8.5, 9.9], "rev-vdW-DF2": [9.2, 10.8, 11.9], "optB88-vdW": [5.9, 8.1, 9.6], "HSE06-D3(BJ)": [5.8, 8.0], "ωB97M-V": [4.8, 7.2, 8.8]}}}, "fastest_reaction_by_r²SCAN+rVV10_at_250_C": {"equation": "O–H* + HfCl₄ → O–HfCl₃* + HCl", "sort": "exchange of its Cl with the face's O–H", "lengths_at_its_top_Å": {"O–H, parting": 1.37, "H–Cl, forming": 1.45, "Hf–O, forming": 2.12}, "barrier_eV": {"r²SCAN+rVV10": 0.69, "rev-vdW-DF2": 0.6, "optB88-vdW": 0.62, "HSE06-D3(BJ)": 0.71, "ωB97M-V": 0.82, "spread": "0.22 eV (32%)"}, "top_eV": {"r²SCAN+rVV10": -0.22, "rev-vdW-DF2": -0.07, "optB88-vdW": -0.33, "HSE06-D3(BJ)": -0.25, "ωB97M-V": -0.23, "spread": "0.26 eV (118%)"}, "desorption_barrier_of_the_by_product_eV": {"r²SCAN+rVV10": 0.49, "rev-vdW-DF2": 0.39, "optB88-vdW": 0.46, "HSE06-D3(BJ)": 0.42, "ωB97M-V": 0.45, "spread": "0.10 eV (20%)"}, "vibrations": "calculated and from the clean face and estimated", "log10_prefactor_per_second_at_250_C": 13.1}, "log10_rate_of_the_fastest_reaction_per_site_per_second": {"r²SCAN+rVV10": [2.7, 2.1, 1.7], "rev-vdW-DF2": [1.0, 0.7, 0.6], "optB88-vdW": [3.8, 3.1, 2.6], "HSE06-D3(BJ)": [3.1, 2.5, 2.0], "ωB97M-V": [2.8, 2.2, 1.8], "spread": [2.8, 2.4, 2.0]}, "other_reactions": [{"equation": "O–[C₃H₉Si]* + HfCl₄ → O–HfCl₃* + [C₃H₉Si]Cl, where the inhibitor's group is in square brackets", "r²SCAN+rVV10": {"top_eV": 0.65}}]}}, "comparison": {"about": "These are calculated steps on ideal slabs, and no forecast of whether or where a film grows, even where the methods agree. A rule that we built on such steps called 22 of 50 published cases of selective deposition rightly (44%), where always saying “no selectivity” gets 25. What follows comes from the same states as the rates above. The precursor's uptake is how often an empty site gains it for at least a second. Where the bound molecule stays that long, every collision is assumed to count, less any that a calculated saddle before that state turns back. Otherwise it's the collisions times the chance of its likeliest reaction that leaves its central atom there. It has a range where a product can fall back or carry that atom off, or where the whole molecule, if it ignored its neighbours, would fill most sites but leaves within a second, as the further step that uses that state up takes a second or no time. Where r²SCAN+rVV10 has a by-product leave within that second, its calculated exit is the further step, and gives no range. By our own criterion the inhibitor stays where a lone molecule takes the layer's form within 100 s at 100 Pa, and then can't return to the gas within a second. A form that loses an H to a metal, or an acidic one to a bare metallic nitride's N or a metal's adsorbed O (whose hop to the metal is assumed), stays instead unless it's over 0.2 eV uphill in free energy, with that H adsorbed or gone as H₂ at 0.1 Pa, and always where we lack the H's energy. The layer is then taken to be complete, unless heat removes one of its molecules, or takes one over the top of a scission on a metal (other than a β hydrogen's), within a second, which may only thin it, and the precursor then has no rate. Nor has it where a form that wouldn't last crosses such a top, or loses one of two fragments other than H, sooner than it returns to the gas. Otherwise, where no form stays the surface is taken to be clean, though a few molecules may still break there, and where only another form does, whose layer wasn't calculated, the precursor has no rate. A layer is full by our own cut-off on what a further molecule gains, and a missing molecule's site is as it was before the inhibitor came. Further bonds, cross-links and reactions of a molecule's leftover ligands are left out, and only a few sorts of loss were searched. A form that has given off a by-product is assumed not to return, though on a hydroxylated oxide it might, by taking a neighbouring OH's proton.", "the_inhibitor's_fate": {"NH-covered TiN": {"r²SCAN+rVV10": ["reacts too slowly to stay", "reacts too slowly to stay", "reacts too slowly to stay"], "rev-vdW-DF2": ["reacts too slowly to stay", "reacts too slowly to stay", "reacts too slowly to stay"], "optB88-vdW": ["reacts too slowly to stay", "reacts too slowly to stay", "reacts too slowly to stay"]}, "SiO₂": {"r²SCAN+rVV10": ["stays", "stays", "is thinned by heat"], "rev-vdW-DF2": ["stays", "stays", "is thinned by heat"], "optB88-vdW": ["stays", "stays", "is thinned by heat"], "HSE06-D3(BJ)": ["stays", "stays", "is thinned by heat"], "ωB97M-V": ["stays", "stays", "is thinned by heat"]}}, "log10_of_the_precursor's_uptake_on_NH-covered TiN_over_that_on_SiO₂": {"without the inhibitor": {"r²SCAN+rVV10": [0.0, 0.0, 0.0], "rev-vdW-DF2": [0.1, 0.4, 1.0], "optB88-vdW": [0.0, 0.0, 0.1], "spread": [0.1, 0.4, 1.0]}}, "at_250_C": {"the inhibitor": "By r²SCAN+rVV10, on NH-covered TiN the inhibitor reacts too slowly to stay, and on SiO₂ it stays. On SiO₂ the inhibitor's own barrier is rough, as its top is no saddle. On SiO₂ heat removes a better-held molecule of the layer in very roughly 10^1 s (C₃H₉OSi* + H* → C₃H₁₀OSi, +2.2 eV), but that uses up the acidic H, and so only thins it. What that leaves can differ from the calculated gap. On SiO₂ one more molecule would still lower the free energy, by about 0.5 eV. On SiO₂ our full layer is denser than most measured trimethylsilyl layers on silica, so a real one may block far less.", "without the inhibitor": "By r²SCAN+rVV10, on NH-covered TiN the precursor is taken up by reacting (N–H* + HfCl₄ → N–HfCl₃* + HCl), at about 10^4 s⁻¹. On SiO₂ the precursor is taken up by reacting (O–H* + HfCl₄ → O–HfCl₃* + HCl), at about 10^4 s⁻¹. Its calculated uptake is within tenfold on the two by all 3 methods. It's over 1 s⁻¹ on both by all 3 methods."}}, "run_times": {"about": "Measured hours of all the calculations that this pair draws on, most of which other records share. A card is a GPU.", "programs": ["dft", "dft", "PET-MAD-S 1.6.0", "simple-dftd3 1.7"], "r²SCAN+rVV10": {"core_hours": 857.25}, "rev-vdW-DF2": {"core_hours": 43.48}, "optB88-vdW": {"core_hours": 48.38}, "HSE06-D3(BJ)": {"core_hours": 7.78, "card_hours": 0.2}, "ωB97M-V": {"core_hours": 23.59, "card_hours": 0.39}, "searches, and other runs": {"core_hours": 263.92, "card_hours": 0.14}}}